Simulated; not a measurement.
{"material": "amorphous SiO₂/largely crystalline HfO₂ with an oxide layer of 75% Be and 25% Tb", "family": "dipole layers between amorphous silica and largely crystalline hafnia", "design": {"dopant": "Be", "codopant": "Tb", "share": 25}, "added_cations_1e14_per_cm2": {"Be": 5.44, "Tb": 1.81}, "method": "Learned potentials made this structure. NEP89 quenched the two films, and PET-MAD relaxed them, and then, with every mass set to 25 u, melted the middle of the stack at 5000 K, held it at 3200 K for 4.5 ps, cooled it to 1400 K in 9 ps and then to 100 K, and relaxed it. r²SCAN in our DFT code at 500 eV (PAW, Γ point, dipole correction) then relaxed it for up to 12 steps, towards 0.12 eV/Å. Atoms tagged 0 stayed where the potentials put them, and those tagged 2 moved as one body. The undoped stacks' and crystalline oxides' values were calculated beforehand in our DFT code, with the same PAW files. A threshold shift is the vacuum step of a blank, which is the same stack with a layer of HfO₂, less this stack's. The learned potential is poor for open 4f shells, so it melted Y in place of Tb, and only the DFT relaxation tells the two apart. There Tb is trivalent, with its 4f electrons held in the core, so their levels are left out of the gap.", "check_against_measurements": "This method missed its check: for six elements, differences between mean shifts were 0.32 V off, where 0.25 was allowed and predicting no change gives 0.44. That supports a large change's direction, and not its size. The other quantities are unchecked. No measured shift was compared for Be. No measured shift was compared for Tb.", "limits": "There is no silicon channel, gate metal or fixed charge, and the layer was put at the interface by hand. The potentials have no explicit long-range electrostatics. PET-MAD's energies favour large dipoles more than r²SCAN's do, so it probably exaggerates differences between layers. The slab's free faces can set its gap. The melt's height is fixed by an assumed volume for each oxide, which the added thickness mostly repeats.", "note": "This is one small glass. Its step scatters from glass to glass by 0.6 to 1.2 V, depending on the layer, so only the mean of many is a prediction. A state's shares are as our DFT code divides it among the atoms, and another division would give other shares.", "caution": "Some of these results are doubtful; see the notes after them.", "zero_of_the_shifts": "The blank only adds HfO₂ to HfO₂, which should shift nothing, yet its vacuum step lies 0.26 ± 0.05 V from that of the stack with no layer, for an unknown cause. So the zero of these shifts is unsure by about that much, and those from the blank were mostly more negative than the measured ones. This layer's mean shift is negative from the blank and positive from the stack with no layer, so the calculation doesn't show which way it moves a threshold.", "threshold_shift_of_all_cells_V": {"mean": -0.131, "standard_error": 0.073, "cells": 128, "mean_from_the_stack_with_no_layer": 0.133}, "r2SCAN": {"vacuum_step_hafnia_less_silica_eV": -3.206, "slab_gap_eV": 3.045, "highest_filled_state_shares": {"O": 0.95, "Si": 0.04, "Hf": 0.0, "Be": 0.0, "Tb": 0.01}, "lowest_empty_state_shares": {"O": 0.39, "Si": 0.0, "Hf": 0.61, "Be": 0.0, "Tb": 0.0}, "threshold_shift_V": 1.581, "largest_force_left_eV_per_angstrom": 0.152, "dopants": {"Be": {"effective_coordination_number": 3.13, "oxygen_bond_angstrom": 1.584, "share_of_its_oxygens_on_Si": 0.56, "share_of_its_oxygens_on_Hf": 0.56}, "Tb": {"effective_coordination_number": 4.45, "oxygen_bond_angstrom": 2.247, "share_of_its_oxygens_on_Si": 0.7, "share_of_its_oxygens_on_Hf": 0.2}}, "Si_O_Si_bridges": 39, "oxygens_on_one_Si": 18, "O_O_bonds": 0}, "structure_from_the_learned_potentials": {"cell_angstrom": [10.5, 10.5, 28.0], "elements": "O Si O O O O O O O O O O O Si Si Si O O Si Si O O O O Si Si O Si Si O Si O Si O O O O Si O Si Si O O O Si O O O O O Si O O O O O O O Si O Si O Si O O Si Si Si Si O O O O Hf O O O Hf O O O Hf O O Hf O O Hf Hf O O Hf O O O O Hf O O O O Hf Hf O Hf O Hf Hf O Hf O O O Hf O O Hf O O Hf O O O Hf Hf O Hf O O O O Hf Hf O O Hf O O O O O Hf O O O Be O O Be Be O O O Tb O Be Be Be O Tb O", "tags": "10011000111011110011001000001110011011000111110101101001111000011100110012112122211122112221111112212122222121121222112122112111221221122111222111111111111111111", "positions_angstrom": [[6.484, 9.821, 9.697], [8.002, 7.991, 6.086], [7.133, 3.147, 7.457], [7.892, 6.558, 9.47], [0.568, 4.45, 9.463], [8.863, 3.274, 5.549], [6.727, 7.056, 5.699], [1.797, 2.548, 8.536], [9.979, 5.502, 12.658], [8.551, 1.532, 14.217], [1.565, 6.262, 10.94], [3.029, 1.208, 6.622], [0.536, 9.585, 11.876], [6.29, 7.194, 13.8], [4.31, 1.744, 13.766], [3.305, 3.969, 12.042], [7.755, 9.486, 5.424], [6.931, 1.698, 5.2], [7.43, 2.722, 14.007], [3.935, 8.489, 17.795], [6.109, 5.636, 7.832], [7.339, 0.576, 7.56], [9.312, 8.519, 10.18], [2.779, 5.827, 8.437], [5.842, 5.8, 6.245], [6.678, 1.872, 8.327], [9.803, 2.257, 8.005], [6.895, 0.259, 6.002], [5.016, 9.136, 9.466], [1.781, 4.3, 12.701], [1.057, 5.804, 12.432], [10.271, 7.116, 8.217], [10.006, 3.238, 6.686], [7.012, 6.05, 12.847], [6.259, 0.302, 12.019], [5.298, 10.439, 6.004], [5.927, 5.246, 10.466], [5.06, 9.765, 12.296], [10.113, 4.796, 7.132], [2.876, 5.554, 6.838], [8.895, 7.682, 8.875], [7.047, 1.864, 9.897], [3.52, 2.092, 15.165], [4.248, 9.446, 10.917], [7.168, 0.437, 10.671], [1.298, 8.498, 15.46], [8.03, 8.326, 7.67], [3.048, 4.159, 10.457], [1.516, 6.285, 6.253], [8.683, 0.25, 11.131], [9.487, 9.373, 11.558], [4.183, 9.732, 8.169], [5.542, 8.355, 12.924], [0.881, 2.665, 6.037], [4.234, 6.1, 6.114], [8.785, 8.851, 12.927], [4.484, 4.871, 12.606], [1.756, 6.43, 17.048], [1.991, 5.194, 9.748], [3.01, 3.944, 6.644], [10.464, 6.344, 6.793], [6.355, 4.455, 5.43], [4.367, 0.51, 7.207], [3.579, 2.424, 12.489], [0.118, 2.286, 10.775], [6.304, 6.245, 9.307], [2.219, 2.569, 6.956], [7.271, 3.165, 5.844], [0.36, 2.807, 9.288], [5.318, 7.571, 9.333], [9.401, 7.14, 5.787], [5.075, 1.674, 8.11], [9.013, 1.738, 16.927], [9.176, 10.068, 22.372], [2.518, 9.253, 18.116], [7.55, 10.008, 18.322], [5.675, 8.605, 20.979], [9.202, 5.876, 18.668], [2.176, 0.828, 20.792], [2.176, 3.353, 20.98], [7.426, 0.862, 22.748], [7.538, 8.38, 17.071], [0.29, 4.593, 18.952], [1.211, 1.052, 13.967], [7.425, 7.486, 21.269], [3.924, 6.112, 22.74], [6.13, 6.944, 17.021], [4.001, 3.377, 16.898], [2.176, 10.07, 22.374], [3.927, 8.92, 22.8], [9.174, 0.822, 20.789], [7.427, 3.368, 17.275], [7.454, 1.993, 19.122], [5.733, 2.062, 17.145], [5.133, 6.443, 14.653], [7.48, 7.295, 19.111], [0.27, 3.165, 17.149], [3.926, 0.862, 22.744], [2.176, 8.603, 20.981], [5.162, 9.533, 17.837], [5.676, 6.079, 20.787], [2.09, 5.416, 18.773], [3.926, 2.237, 21.273], [9.176, 3.348, 20.984], [5.676, 4.822, 22.369], [7.423, 3.672, 22.799], [3.924, 7.489, 21.27], [2.815, 6.614, 15.265], [7.425, 8.92, 22.795], [5.756, 0.766, 18.64], [3.834, 1.526, 18.929], [0.427, 3.669, 22.799], [5.718, 4.608, 16.907], [5.677, 10.071, 22.372], [9.177, 8.599, 20.981], [0.423, 6.11, 22.749], [9.123, 0.675, 18.715], [4.062, 7.348, 18.993], [9.179, 6.072, 20.788], [1.95, 0.69, 18.546], [2.17, 6.077, 20.79], [3.926, 3.672, 22.798], [3.445, 4.834, 15.711], [0.691, 8.236, 17.312], [0.425, 7.483, 21.274], [9.282, 7.404, 17.162], [5.757, 5.852, 18.706], [0.473, 7.152, 19.155], [0.426, 8.919, 22.8], [7.425, 6.113, 22.74], [5.885, 2.154, 13.838], [2.175, 4.821, 22.372], [7.424, 2.235, 21.274], [7.413, 4.709, 18.874], [4.058, 4.692, 18.775], [0.426, 2.234, 21.273], [5.676, 3.354, 20.978], [7.308, 7.895, 14.875], [7.397, 3.614, 15.324], [0.34, 1.915, 19.09], [5.678, 0.828, 20.792], [9.176, 4.82, 22.372], [0.424, 0.86, 22.744], [9.176, 4.466, 17.11], [4.1, 0.066, 13.404], [8.767, 0.815, 15.571], [3.836, 7.956, 16.296], [8.55, 9.793, 15.709], [8.442, 5.182, 12.749], [8.349, 8.968, 14.35], [1.811, 6.815, 13.489], [2.166, 3.614, 17.712], [0.113, 9.917, 18.34], [10.462, 2.605, 12.948], [1.553, 1.305, 16.754], [5.603, 5.891, 15.996], [1.708, 1.879, 15.211], [5.775, 5.3, 11.935], [0.69, 3.18, 15.244], [1.726, 9.563, 13.553], [8.158, 3.62, 12.841]]}, "structure_after_r2SCAN": {"cell_angstrom": [10.5, 10.5, 28.0], "elements": "O Si O O O O O O O O O O O Si Si Si O O Si Si O O O O Si Si O Si Si O Si O Si O O O O Si O Si Si O O O Si O O O O O Si O O O O O O O Si O Si O Si O O Si Si Si Si O O O O Hf O O O Hf O O O Hf O O Hf O O Hf Hf O O Hf O O O O Hf O O O O Hf Hf O Hf O Hf Hf O Hf O O O Hf O O Hf O O Hf O O O Hf Hf O Hf O O O O Hf Hf O O Hf O O O O O Hf O O O Be O O Be Be O O O Tb O Be Be Be O Tb O", "tags": "10011000111011110011001000001110011011000111110101101001111000011100110012112122211122112221111112212122222121121222112122112111221221122111222111111111111111111", "positions_angstrom": [[6.468, 9.84, 9.708], [8.002, 7.991, 6.086], [7.133, 3.147, 7.457], [7.884, 6.574, 9.499], [0.534, 4.433, 9.453], [8.863, 3.274, 5.549], [6.727, 7.056, 5.699], [1.797, 2.548, 8.536], [9.919, 5.42, 12.513], [8.466, 1.583, 14.022], [1.51, 6.291, 10.837], [3.029, 1.208, 6.622], [0.608, 9.754, 11.593], [6.273, 7.268, 13.643], [4.255, 1.821, 13.635], [3.268, 3.973, 11.944], [7.755, 9.486, 5.424], [6.931, 1.698, 5.2], [7.36, 2.78, 13.804], [3.828, 8.588, 17.507], [6.109, 5.636, 7.832], [7.339, 0.576, 7.56], [9.302, 8.558, 10.143], [2.779, 5.827, 8.437], [5.842, 5.8, 6.245], [6.678, 1.872, 8.327], [9.803, 2.257, 8.005], [6.895, 0.259, 6.002], [5.004, 9.143, 9.458], [1.754, 4.336, 12.596], [0.983, 5.805, 12.298], [10.271, 7.116, 8.217], [10.006, 3.238, 6.686], [6.976, 6.087, 12.732], [6.2, 0.45, 11.965], [5.298, 10.439, 6.004], [5.9, 5.218, 10.428], [5.046, 9.868, 12.22], [10.113, 4.796, 7.132], [2.876, 5.554, 6.838], [8.895, 7.682, 8.875], [7.063, 1.902, 9.884], [3.448, 2.282, 14.995], [4.197, 9.518, 10.879], [7.151, 0.478, 10.646], [1.186, 8.618, 15.217], [8.03, 8.326, 7.67], [3.036, 4.185, 10.376], [1.516, 6.285, 6.253], [8.648, 0.279, 11.142], [9.554, 9.452, 11.46], [4.183, 9.732, 8.169], [5.649, 8.483, 12.763], [0.881, 2.665, 6.037], [4.234, 6.1, 6.114], [9.045, 8.889, 12.898], [4.458, 4.816, 12.571], [1.628, 6.573, 16.768], [1.951, 5.194, 9.689], [3.01, 3.944, 6.644], [10.464, 6.344, 6.793], [6.355, 4.455, 5.43], [4.367, 0.51, 7.207], [3.519, 2.408, 12.326], [0.102, 2.243, 10.715], [6.296, 6.248, 9.302], [2.219, 2.569, 6.956], [7.271, 3.165, 5.844], [0.35, 2.792, 9.249], [5.315, 7.579, 9.364], [9.401, 7.14, 5.787], [5.075, 1.674, 8.11], [8.979, 1.828, 16.674], [9.093, 10.17, 22.082], [2.43, 9.362, 17.863], [7.467, 10.104, 18.069], [5.593, 8.706, 20.689], [9.171, 5.956, 18.395], [2.093, 0.929, 20.502], [2.094, 3.454, 20.69], [7.344, 0.963, 22.458], [7.37, 8.417, 16.863], [0.286, 4.73, 18.693], [1.141, 1.175, 13.798], [7.342, 7.588, 20.978], [3.842, 6.214, 22.45], [5.891, 7.014, 16.761], [4.008, 3.425, 16.76], [2.094, 10.171, 22.083], [3.844, 9.022, 22.51], [9.091, 0.924, 20.499], [7.412, 3.454, 17.027], [7.382, 2.087, 18.855], [5.714, 2.087, 16.855], [5.019, 6.61, 14.396], [7.357, 7.401, 18.825], [0.244, 3.285, 16.93], [3.844, 0.964, 22.453], [2.094, 8.704, 20.691], [5.097, 9.57, 17.652], [5.594, 6.18, 20.497], [2.094, 5.561, 18.469], [3.843, 2.339, 20.983], [9.093, 3.449, 20.694], [5.593, 4.923, 22.079], [7.34, 3.774, 22.508], [3.842, 7.59, 20.98], [2.716, 6.803, 15.05], [7.342, 9.022, 22.505], [5.707, 0.835, 18.362], [3.772, 1.681, 18.612], [0.344, 3.771, 22.508], [5.73, 4.612, 16.717], [5.594, 10.172, 22.082], [9.095, 8.701, 20.69], [0.34, 6.212, 22.458], [9.047, 0.758, 18.429], [3.888, 7.389, 18.666], [9.097, 6.173, 20.498], [1.874, 0.773, 18.288], [2.088, 6.178, 20.5], [3.844, 3.773, 22.508], [3.638, 5.195, 15.782], [0.525, 8.358, 17.029], [0.343, 7.584, 20.984], [9.156, 7.472, 16.924], [5.712, 5.907, 18.428], [0.39, 7.285, 18.887], [0.344, 9.02, 22.51], [7.343, 6.215, 22.45], [5.807, 2.247, 13.745], [2.093, 4.922, 22.082], [7.342, 2.336, 20.984], [7.394, 4.808, 18.645], [4.027, 4.732, 18.605], [0.344, 2.336, 20.982], [5.593, 3.456, 20.688], [7.311, 7.943, 14.716], [7.418, 3.718, 15.089], [0.265, 2.025, 18.829], [5.596, 0.93, 20.501], [9.093, 4.921, 22.082], [0.341, 0.961, 22.454], [9.143, 4.561, 16.874], [4.08, 0.134, 13.357], [8.732, 0.871, 15.354], [3.706, 8.231, 15.957], [8.556, 9.853, 15.57], [8.356, 5.191, 12.551], [8.433, 8.974, 14.25], [1.669, 6.864, 13.336], [2.136, 3.778, 17.415], [0.051, 10.029, 18.104], [10.348, 2.73, 12.786], [1.497, 1.432, 16.527], [5.196, 5.856, 15.744], [1.643, 2.022, 15.003], [5.734, 5.274, 11.886], [0.659, 3.33, 15.038], [1.704, 9.712, 13.326], [8.026, 3.643, 12.592]]}, "notes_on_the_results": {"known_limit": "Where our DFT code holds a lanthanide's 4f shell in the core, it uses pslibrary's PAW files with an added f projector. That projector was set by agreement with VASP, so a repeat in VASP isn't wholly independent. "}, "run_times": ["melt and quench of 2 cells with the learned potential PET-MAD, 64 runs (161 atoms): 2,638 to 6,477 s each on 4 vCPUs (AMD EPYC, Intel Xeon).", "r²SCAN relaxation in our DFT code, 128 runs (161 atoms): 132 to 972 s each on 16 vCPUs (AMD EPYC, Intel Xeon).", "HSE06 single point in our DFT code, 4 runs (161 atoms): 801 to 875 s each on 16 vCPUs (AMD EPYC, Intel Xeon)."]}